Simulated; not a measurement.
{"formula": "ZrCoAs2", "space_group": "P4/nmm", "property": "plasma frequency and Fermi velocity", "method": {"name": "r²SCAN", "program": "The DFT code and BoltzTraP2 26.3.1", "known_error": "In our tests on 28 metals, its plasma frequencies missed the measured ones by 13% in the median and were mostly too high, most of all in the magnets Fe and FeSn, at 1.7 and 2.6 times the measured."}, "notes": ["BoltzTraP2 interpolated the bands from 3575 irreducible k-points. The sums over the Fermi surface are at 300 K, without spin–orbit coupling. The plasma frequency is Drude's, unscreened. All electrons are taken to have one mean free path λ, which isn't calculated. Correlations that make electrons heavier are left out.", "These are the figures of the magnetic order that is given, and can change much with that order.", "The remaining notes are on the crystal's structure and ground state.", "r²SCAN puts the magnetic metals Cr, Fe and Co too low in energy beside many of their compounds, so one that has been made can seem unstable, most of all where that element is among its competing phases.", "r²SCAN can give a metal moments that are too large, or that the real one lacks, and can choose the wrong order."], "caution": "The crystal's structure or ground state is in some doubt; see the notes after the results.", "values": {"plasma_frequency_eV": 3.97, "rms_fermi_velocity_1e5_m_per_s": 5.7, "resistivity_times_mean_free_path_1e-16_ohm_m2": 19.5, "lowest_plasma_frequency_eV": 2.13, "highest_plasma_frequency_eV": 4.62, "resistivity_times_mean_free_path_along_best_axis_1e-16_ohm_m2": 14.9, "resistivity_times_mean_free_path_along_worst_axis_1e-16_ohm_m2": 52.9}, "structure": {"origin_choice": 2, "cell": {"a": 3.837, "c": 8.839}, "sites": [["Zr", "2c", 0.25, 0.25, 0.2572], ["Co", "2a", 0.75, 0.25, 0], ["As", "2b", 0.75, 0.25, 0.5], ["As", "2c", 0.25, 0.25, 0.8493]], "relaxed_in": "r²SCAN", "starting_structure": "a calculated one from the Alexandria database"}, "ground_state": {"method": "r²SCAN", "program": "dft", "energy_above_hull_meV_per_atom": 53, "magnetic_order": "antiferromagnetic", "kind_of_order_is_decided_in_this_method": false}, "notes_on_the_results": {"notes": ["The plasma frequency is 4.62 eV in the ab plane and 2.13 along c, with a root mean square of 3.97. On their own k-mesh, these sums have 0.30 states per eV and atom at the Fermi level.", "The resistivity times λ is 14.9 × 10⁻¹⁶ Ω m² in the ab plane and 52.9 along c, with a harmonic mean of 19.5.", "The remaining notes are on the crystal's structure and ground state.", "The magnetic order is undecided, since the lowest states are too close to rank with confidence."]}, "run_times": {"this_property": ["r²SCAN single point with band energies, 20 runs (16 atoms, 324 k-points, spin-polarised): from 24 s (bands at 44 k-points) to 87 s (bands at 320 k-points) on 16 vCPUs (AMD EPYC), summing to 20 min.", "BoltzTraP2, band interpolation and Boltzmann transport, 5 runs (16 atoms): from 6 s (20 bands, 44 irreducible k-points) to 23 s (22 bands, 1,368 irreducible k-points) on 4 vCPUs (AMD EPYC), summing to 53 s.", "BoltzTraP2, band interpolation and Boltzmann transport (16 atoms, 22 bands, 3,575 irreducible k-points): 70 s on 32 vCPUs (AMD EPYC).", "Together these used 6.1 vCPU-hours."]}}